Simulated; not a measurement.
{"formula": "V7S8", "space_group": "C2", "property": "altermagnetism and spin splitting", "method": {"name": "r²SCAN", "program": "dft", "known_error": "Its classing of a given order agreed with a second analysis for all 137 antiferromagnets in our tests, so it is as sure as the calculated order and structure."}, "notes": ["In the calculated order, spins are opposed in all of the V1–V3 pairs at 2.90 Å and in all of the V4–V5 pairs at 2.89 Å. An element's sites are numbered as they come in the structure. The real crystal's pattern can be another.", "The remaining notes are on the crystal's structure and ground state.", "A non-collinear magnetic order, of which none was calculated, may be lower.", "Without a U, r²SCAN can turn an insulating sulfide or selenide with moments into a metal, as r²SCAN did GaV₄S₈ in our tests, though most such metals had no gap in HSE06 either.", "r²SCAN can give a metal moments that are too large, or that the real one lacks, and can choose the wrong order.", "r²SCAN's large moments on V made several metals' volumes over 5% too large in our tests."], "caution": "The crystal's structure or ground state is in some doubt; see the notes after the results.", "values": {"is_altermagnet": false, "largest_spin_moment_within_a_sphere_μB": 2.09}, "structure": {"cell": {"a": 12.116, "b": 6.899, "c": 5.788, "beta": 90.14}, "sites": [["V", "2a", 0, 0, 0], ["V", "2a", 0, 0.4892, 0], ["V", "2b", 0, 0.9896, 0.5], ["V", "4c", 0.2464, 0.7619, 0.5017], ["V", "4c", 0.2498, 0.2622, 0.9974], ["S", "4c", 0.0829, 0.7454, 0.7588], ["S", "4c", 0.0841, 0.2491, 0.7467], ["S", "4c", 0.1648, 0.0123, 0.2518], ["S", "4c", 0.1646, 0.5093, 0.2461]], "relaxed_in": "r²SCAN", "starting_structure": "a calculated one from the Alexandria database"}, "ground_state": {"method": "r²SCAN", "program": "dft", "energy_above_hull_meV_per_atom": 23, "magnetic_order": "antiferromagnetic", "kind_of_order_is_decided_in_this_method": false}, "notes_on_the_results": {"notes": ["It isn't an altermagnet, since a translation takes one spin's atoms to the other's, which makes the two spins' bands the same at every k-point. None of the orders that were searched is one.", "The remaining notes are on the crystal's structure and ground state.", "The crystal's relaxation began in space group P-3m1 with 15 atoms in the primitive cell, and didn't keep that symmetry.", "Another structure of this formula, one from the Materials Project in space group C2/m, lies 9 meV per atom below the crystal.", "The magnetic order is undecided, since the lowest states are too close to rank with confidence.", "The ground state's Fermi level lies about 0.3 eV below a gap of about 0.8 eV, with 4 holes between them for every 30 atoms."]}}